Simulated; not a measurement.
{"formula": "MgInVCl6", "space_group": "C2", "property": "Bader charges", "method": {"name": "r²SCAN+U+rVV10 (U = 1 eV on V), with Bader's analysis of the density", "program": "our DFT code", "known_error": "In our tests on over 100 crystals, our DFT code's and VASP's mean charges of an element differed by 0.01 e in the median, and by about 0.3 e at most, in perchlorates, where our DFT code's match a calculation with all the electrons."}, "notes": ["A Bader charge is not an oxidation state: in a salt it's usually smaller, and in an alloy it also counts how the atoms share the space.", "Our own script averages the atoms' charges, and gives any maximum of the density on a bond between two like atoms of a non-metal or metalloid to those atoms.", "The remaining notes are on the crystal's structure and ground state.", "In our tests on five chlorides and bromides, the gap in r²SCAN with a U was up to 1.5 eV too narrow.", "r²SCAN+U+rVV10 can choose the wrong magnetic order, or give one to a crystal that really has none.", "With a U, an order of the d orbitals can distort a crystal far more than it really does."], "caution": "The crystal's structure or ground state is in some doubt; see the notes after the results.", "values": {"mean_charges_e": {"Mg": 1.74, "In": 0.88, "V": 1.77, "Cl": -0.73}, "mean_basin_volumes_Å3": {"Mg": 5.4, "In": 30.2, "V": 9.4, "Cl": 31.0}}, "structure": {"cell": {"a": 6.367, "b": 10.983, "c": 6.761, "beta": 90.81}, "sites": [["Mg", "2a", 0, 0, 0], ["In", "2b", 0, 0.3315, 0.5], ["V", "2a", 0, 0.6644, 0], ["Cl", "4c", 0.1247, 0.8274, 0.2082], ["Cl", "4c", 0.1798, 0.5227, 0.2069], ["Cl", "4c", 0.1943, 0.1507, 0.2057]], "relaxed_in": "r²SCAN+U+rVV10 (U = 1 eV on V)", "starting_structure": "a calculated one from the Alexandria database"}, "ground_state": {"method": "r²SCAN+U+rVV10", "program": "our DFT code", "energy_above_hull_meV_per_atom": 97, "magnetic_order": "ferromagnetic", "kind_of_order_is_decided_in_this_method": false}, "notes_on_the_results": {"notes": ["The basins leave out 2% of the cell, where the density is under 0.001 electrons per bohr³.", "The remaining notes are on the crystal's structure and ground state.", "The crystal's relaxation began in space group P312 with 9 atoms in the primitive cell, and didn't keep that symmetry.", "The magnetic order is undecided, since the lowest states are too close to rank with confidence.", "The gap depends on the order: in r²SCAN+U+rVV10 and on the same k-points, another state, with opposed spins and no net moment, has a gap that is 0.09 eV wider."]}, "run_times": {"this_property": ["Our DFT code, r²SCAN+U+rVV10 single point with Bader charges (9 atoms, 192 k-points, spin-polarised): 67 s on 16 vCPUs (Intel Xeon)."]}}